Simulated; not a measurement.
{"formula": "MgB2", "space_group": "P6/mmm", "property": "sound speeds, the Debye temperature, and rough estimates of the thermal conductivity", "method": {"name": "Christoffel's equation for sound, starting from the crystal as relaxed in PBE+D3", "program": "dft", "run_in": "PBE+D3", "by_quantity": ["Debye temperature, longitudinal speed of sound, transverse speed of sound: PBE+D3, from the elastic constants"], "in_general": "The elastic constants, from strained cells in the ground state's own method, give the speeds and the Debye temperature. Cahill's model gives the conductivity of a glass, and Slack's formula a rough one for the crystal, with no scattering calculated and the anharmonicity guessed from Poisson's ratio. In our test on 51 measured crystals, with r²SCAN's elastic constants, Slack's was typically off by a factor of 2.6, either way. The ground state's own program gives the stresses. Our own scripts fit the elastic constants to them, and apply the published formulas."}, "values": {"longitudinal_sound_speed_of_a_polycrystal_in_km/s": 10.96, "shear_sound_speed_of_a_polycrystal_in_km/s": 6.87, "Debye_mean_of_the_sound_speeds_in_km/s": 7.39, "highest_sound_speed_in_any_direction_in_km/s": 12.77, "lowest_sound_speed_in_any_direction_in_km/s": 5.44, "acoustic_impedance_of_a_polycrystal_in_MRayl": 29.9, "Debye_temperature_from_the_elastic_constants_in_K": 1047, "least_lattice_thermal_conductivity_at_300_K_by_Cahill's_model_in_W/(m_K)": 1.77, "lattice_thermal_conductivity_at_300_K_by_Slack's_formula_in_W/(m_K)": null}, "structure": {"cell": {"a": 3.047, "c": 3.469}, "sites": [["Mg", "1a", 0, 0, 0], ["B", "2d", "1/3", "2/3", 0.5]], "relaxed_in": "PBE+D3", "starting_structure": "a measured one from the Crystallography Open Database"}, "notes_on_the_results": {"notes": ["Sound, from the elastic constants by the DFT code's PBE+D3: in a polycrystal 10.96 km/s lengthwise and 6.87 in shear, from a bulk modulus of 156 GPa, a shear modulus of 129 GPa and a density of 2.73 g/cm³. Its acoustic impedance is 29.9 MRayl.", "The three waves' speeds in km/s are 12.77, 8.40 and 5.44 along a; 10.05, 5.44 and 5.44 along c. Over all directions they range from 5.44 to 12.77.", "Debye temperature: 1047 K, from a mean speed of 7.39 km/s, which is over the single crystal's directions and weights the slowest waves most.", "Cahill's model gives 1.77 W/(m K) at 300 K for the conductivity that its lattice would have as a glass, which is roughly the least that it could have.", "In PBE+D3 it is a metal, whose electrons carry and scatter heat, so Slack's estimate is left out."]}, "run_times": {"this_calculation": ["PBE+D3 relaxation in a fixed cell for the elastic constants, 2 runs (3 atoms, 12,096 k-points, 1 step): 3 s each on 4 vCPUs (Intel Xeon).", "PBE+D3 relaxation in a fixed cell for the elastic constants, 2 runs (3 atoms, 12,096 k-points, 4 steps): 17 to 32 s each on 16 vCPUs (Intel Xeon).", "Together these used 13 vCPU-minutes."]}}